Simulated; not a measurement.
{"guest": "F", "face": "Co(0001)", "about": "F on the face and between the atoms under it. That bears on whether it gathers at the face of a growing film of Co, or is buried in it.", "coverage": "5 F atoms in the cell, or 10.5 on each nm². One goes under the face while the others stay on their sites.", "method": "Plane-wave PAW DFT in VASP 6.6.1, with its usual datasets at 450 eV. rev-vdW-DF2 made the structures, from the proposals of the learned potential PET-MAD. RPBE, BEEF-vdW and r²SCAN+rVV10 are single points on those, with all lengths scaled to each one's own lattice. The face is an ideal one, in a small cell with no other defect, and energies are electronic unless they say otherwise. The slab is Co54, 10.0 Å thick with its lowest 18 atoms held, in a cell of 0.48 nm² by 23.5 Å. Its k-mesh is 3×3 for structures and 5×5 for energies, which are extrapolated from a Gaussian smearing of 0.2 eV, and have a dipole correction. The slab is a ferromagnet in every run, and rev-vdW-DF2's nonlocal term has its form for spin. Against rev-vdW-DF2's, lengths are +1.7% in RPBE, +1.2% in BEEF-vdW, -0.2% in r²SCAN+rVV10. A depth is measured from the surface that a ball of radius 4 Å traces as it rolls over the film's nuclei. An atom is on the face where that is negative, shallow down to 2.15 Å, and deep from there to 4.3 Å.", "search": "PET-MAD relaxed 64 layers on the lone atom's sites, and DFT 3 of them. The layer is the lowest whose atoms all stay apart and on the face. The atom that goes under is PET-MAD's most weakly bound, among those whose removal moves no other by over 0.9 Å, if there are any. PET-MAD relaxed 462 starts of that atom, on the face and under it, and found 69 minima that leave the other atoms on their sites. DFT relaxed the lowest few of each zone, and also started in up to three shallow holes where PET-MAD has no minimum. A zone's state is the lowest that ended there. Any structure in which whole planes of the film had slid was set aside, even if lower, since these values are for the unfaulted film. PET-MAD then tried 96 bands between near minima, and 48 pushes of the atom. A top is the highest saddle that DFT converged on the lowest route that was found between two states, and was followed down on both sides. A route may begin at any site on the face whose depth is less than −0.8 Å, since moves along the face are taken to be easier. A lower state or route may exist, and a hop this near the face needn't have the bulk's barrier. Last, as a test, each buried state with a film atom over 0.6 Å off its clean site was shaken at random, by about 0.08 Å an atom, and relaxed again. One such shake can miss an unstable state.", "known_errors": ["Our check against measurements, mostly quoted ones, had only lone atoms in pure metals, with no halogen and only two on a lattice site. It added the interstitials' zero-point energies. For the deepest H's energy against the enthalpy of solution in the bulk, in 14 cases (H), rev-vdW-DF2 was off by a mean 0.11 eV (24% of their mean size), and by 21% in the changes between them, which met our mark. The first figure is 42% in RPBE, 52% in BEEF-vdW and 23% in r²SCAN+rVV10. For the face's state against the deepest, beside the enthalpy of segregation, in 15 cases (C, S, Si and H), rev-vdW-DF2 was off by a mean 0.29 eV (23% of their mean size), and by 56% in the changes between them, which missed our mark. The first figure is 25% in RPBE, 25% in BEEF-vdW and 30% in r²SCAN+rVV10. Those on a lattice site were off by 0.70 eV (50%) and 0.75 eV (79%), against measurements that we had marked beforehand as weak.", "For the barriers against measured ones, most of which are of diffusion in the bulk and were set beside the inner hop's, in 15 cases (C, H, N and O), rev-vdW-DF2 was off by a mean 0.24 eV (18% of their mean size), and by 34% in the changes between them, which missed our mark. The first figure is 17% in RPBE, 19% in BEEF-vdW and 19% in r²SCAN+rVV10.", "In random samples, the differences between a case's states and tops moved by a mean 0.01 eV (1% of their mean size) and at most 0.10 eV, in 174 cases, with two more k-points each way in rev-vdW-DF2. Lone atoms' formation energies then moved by a mean 0.01 eV (1% of their mean size) and at most 0.14 eV, in 171 cases. The Bader charges' grid wasn't tested.", "Our DFT code, a second code with its own datasets, differed on the energies between states and tops by a mean 0.02 eV (1% of their mean size) and at most 0.14 eV, in 122 cases, and in r²SCAN+rVV10 by a mean 0.02 eV (1% of their mean size) and at most 0.15 eV, in 122 cases. It didn't repeat the formation energies.", "On lattice sites, a larger slab moved those differences in rev-vdW-DF2 by a mean 0.11 eV (13% of their mean size) and at most 0.53 eV, in 18 cases, and the formation energies by a mean 0.09 eV (5% of their mean size) and at most 0.59 eV, in 20 cases.", "Between the atoms, a larger slab moved those differences in rev-vdW-DF2 by a mean 0.08 eV (4% of their mean size) and at most 0.37 eV, in 9 cases, and the formation energies by a mean 0.05 eV (4% of their mean size) and at most 0.20 eV, in 9 cases.", "With three times the starts, on the same potential, 1 of 119 states and 1 of 15 tops were new or over 0.05 eV lower."], "states": {"on the face": {"mean_formation_energy_eV": {"from": "HF less ½ H2, in the gas", "rev-vdW-DF2": -0.45, "RPBE": -0.14, "BEEF-vdW": -0.39, "r²SCAN+rVV10": -0.71, "range": "0.57 eV, 135% of their mean size", "signs": "agree"}, "in_rev-vdW-DF2": {"depth_Å": -1.69, "height_over_the_clean_face's_outermost_atoms_Å": 1.51, "nearest_neighbours_Å": {"Co": [1.99, 2.05, 2.07]}, "nearest_other_guest_Å": 2.6, "bader_charge_e": -0.62, "largest_move_of_a_film_atom_Å": 0.14, "strain_energy_of_the_film_without_its_guests_on_the_structures_mesh_eV": 0.2, "change_of_the_cell's_moment_μB": 2.1, "wavenumbers_cm-1": "210 270 367", "it_and_its_neighbours_Å": "F 0.00 0.00 1.51; Co -1.18 0.69 0.06; Co 0.05 -1.47 0.09; Co 1.35 0.70 0.10; F 1.57 2.16 1.52; F -2.56 1.31 1.48; F 1.30 -2.25 1.50; F -3.47 -1.97 1.51"}}, "shallow": "No minimum was found that leaves the other atoms on their sites. DFT's starts there ended 4 with a further guest on another site.", "deep": {"energy_over_that_on_the_face_eV": {"rev-vdW-DF2": 4.2, "RPBE": 3.95, "BEEF-vdW": 3.98, "r²SCAN+rVV10": 3.84, "range": "0.36 eV, 9% of their mean size", "signs": "agree"}, "in_rev-vdW-DF2": {"depth_Å": 3.21, "height_over_the_clean_face's_outermost_atoms_Å": -3.0, "nearest_neighbours_Å": {"Co": [1.89, 1.91, 1.92, 1.92]}, "nearest_other_guest_Å": 5.08, "bader_charge_e": -0.72, "largest_move_of_a_film_atom_Å": 0.84, "strain_energy_of_the_film_without_its_guests_on_the_structures_mesh_eV": 2.63, "change_of_the_cell's_moment_μB": 3.0, "wavenumbers_cm-1": "374 386 535", "it_and_its_neighbours_Å": "F 0.00 0.00 -3.00; Co 0.13 0.02 -1.11; Co -1.37 -0.79 -4.06; Co 1.40 -0.79 -4.05; Co 0.01 1.60 -4.05; F 0.09 3.03 1.76; F 3.64 2.04 1.52; F -0.17 -1.49 1.86; F 2.82 -0.68 1.89"}}}, "barriers": {"from the face to the deep state": "Unknown, which doesn't show that it's high. The search with the potential found no route."}, "doubts": ["Some of these results are doubtful; see the notes after them."], "notes_on_the_results": {"doubts": ["The state on the face isn't the lowest that was found. A structure with a further guest on another site lies 0.11 eV lower, in rev-vdW-DF2 on the structures' mesh, and such structures weren't sought for themselves.", "The deep state isn't the lowest that was found. A structure with one of the film's atoms moved by over 1.5 Å lies 0.36 eV lower, in rev-vdW-DF2 on the structures' mesh, and such structures weren't sought for themselves."]}, "run_times": ["rev-vdW-DF2 single points on a crystal at several volumes in VASP (2 atoms): 432 s on 16 vCPUs (AMD EPYC).", "RPBE single points on a crystal at several volumes in VASP (2 atoms): 76 s on 16 vCPUs (AMD EPYC).", "BEEF-vdW single points on a crystal at several volumes in VASP (2 atoms): 399 s on 16 vCPUs (AMD EPYC).", "r²SCAN+rVV10 single points on a crystal at several volumes in VASP (2 atoms): 214 s on 16 vCPUs (AMD EPYC).", "a search with the learned potential PET-MAD, 7 runs (54 to 59 atoms): 25 to 3,115 s each on 16 vCPUs (AMD EPYC).", "rev-vdW-DF2 relaxation of a slab in VASP, with the learned potential PET-MAD choosing the steps, 21 runs (54 to 59 atoms): 1,982 to 28,120 s each on 16 vCPUs (AMD EPYC, Intel Xeon).", "rev-vdW-DF2 single point on a slab in VASP, with Bader's charges by critic2, 4 runs (54 to 59 atoms): 1,948 to 3,502 s each on 16 vCPUs (AMD EPYC).", "RPBE, BEEF-vdW and r²SCAN+rVV10 single points on a slab in VASP, 3 runs (54 to 59 atoms): 6,927 to 16,390 s each on 16 vCPUs (AMD EPYC).", "rev-vdW-DF2 test for spin, force constants of a guest, and single point without it in VASP, 2 runs (59 atoms): 4,245 to 4,386 s each on 16 vCPUs (AMD EPYC).", "rev-vdW-DF2 relaxation of a molecule, and its single points in four functionals, in VASP, 2 runs (2 atoms): 132 to 278 s each on 16 vCPUs (AMD EPYC, Intel Xeon)."]}